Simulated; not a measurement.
{"formula": "LiBa2ReN4", "space_group": "P2_1/m", "property": "point defect", "of": {"defect": "Mn on Li's site"}, "method": {"name": "r²SCAN supercell at one k-point, searched from several starting structures in PBEsol, relaxed in VASP, given its energies by single points in our DFT code, corrected for its size, and set against HSE06's band edges", "program": "VASP 6.6.1 for the supercells' structures, with our DFT code for their energies, our DFT code for the band edges and the permittivity, our DFT code for the search for higher spins, and pydefect 0.10.1 for the correction", "known_error": "Twenty-nine levels of Ti to Cu, nearly all in tetrahedral semiconductors, were 0.2 eV from measured ones on average, but both in gaps of over 3.5 eV were 0.8 too high; formation energies were 0.5 eV off for Schottky and Frenkel pairs, nearly all in halides, and a like calculation of neutral oxygen vacancies was 0.8 eV off. All those tests but the oxygen vacancies' had VASP's energies for the supercells, and not our DFT code's. For those energies the cells weren't relaxed again in our DFT code, which would usually change the energies only slightly. A capture's relaxation and emission peak are more sensitive to that."}, "notes": ["Charges from +6 to 0 were calculated, in a supercell of 64 atoms whose images lie 10.1 Å apart. There, at one mean-value k-point, away from Γ, VASP relaxed 41 defect structures with PBEsol, and then, with r²SCAN, the best at each charge that the defect held. A relaxation stops, often at its first step in the second functional, once it is predicted to gain under 4 meV more in the first or 8 meV in the second, and that gain is counted. One that runs out of steps may have up to 50 meV left. The size correction (after Kumagai and Oba) uses a static permittivity of 12.5 to 14.1 by axis.", "The remaining notes are on the crystal's structure and ground state.", "The gap in r²SCAN is typically 20 to 30% too narrow, by our tests."], "caution": "Some of these results are doubtful; see the notes after them.", "values": {"host_band_gap_eV": 2.82, "stable_charges": [3, 2, 1, 0], "further_charges_may_be_stable": true, "transition_levels": [{"charges": "+3/+2", "above_valence_band_eV": 0.42, "below_conduction_band_eV": 2.41}, {"charges": "+2/+1", "above_valence_band_eV": 0.54, "below_conduction_band_eV": 2.29}, {"charges": "+1/0", "above_valence_band_eV": 2.65, "below_conduction_band_eV": 0.17}], "formation_energy_with_fermi_level_at_valence_band_top_eV": {"+3": -3.03, "+2": -2.61, "+1": -2.08, "0": 0.57}, "formation_energy_with_fermi_level_in_mid_gap_eV": -0.66, "growth_for_these_energies": {"favours_the_defect": "most", "chemical_potentials_from_elements_at_0_K_eV": {"Mn": -0.29, "Li": -1.48}, "in_equilibrium_with": ["N₂ gas at 1000 K and 1 bar", "elemental Re", "solid Ba₃ReN₄ (structure by analogy)", "solid Mn₃N₂ from the Materials Project"]}, "unpaired_electrons": {"+3": 3, "+2": 4, "+1": 5, "0": 4}, "capture_of_a_carrier": {"charge_before": 2, "captures": "electron", "zero_phonon_line_eV": 2.29, "relaxation_energy_eV": 0.66, "mean_phonon_energy_meV": 63, "huang_rhys_factor": null, "classical_barrier_to_nonradiative_capture_eV": null, "emission_peak_if_radiative_eV": 1.62, "emission_width_at_300_K_eV": 0.53}}, "structure": {"cell": {"a": 6.54, "b": 6.002, "c": 7.485, "beta": 109.71}, "sites": [["Li", "2e", 0.15, 0.25, 0.3644], ["Ba", "2e", 0.6912, 0.25, 0.4217], ["Ba", "2e", 0.7647, 0.25, 0.946], ["Re", "2e", 0.2073, 0.25, 0.7861], ["N", "2e", 0.3727, 0.25, 0.0337], ["N", "2e", 0.3793, 0.25, 0.6343], ["N", "4f", 0.032, 0.0077, 0.7347]], "relaxed_in": "r²SCAN", "starting_structure": "a calculated one from the Materials Project"}, "ground_state": {"method": "r²SCAN", "program": "our DFT code", "energy_above_hull_meV_per_atom": 0, "magnetic_order": "none"}, "notes_on_the_results": {"notes": ["Aligned by the mean electrostatic potential, HSE06's valence-band top lies 0.46 eV below r²SCAN's, and its conduction-band bottom 0.23 eV above r²SCAN's, whose gap is 2.13 eV with the supercell's settings. These values leave out spin–orbit coupling, which hardly changes the ground state's gap. Unless it is said below, a deep level stays put while those edges move, so its depth changes by that edge's shift.", "The formation energies and levels are from single points in our DFT code with r²SCAN, at the same k-point, on the structures that VASP relaxed: the perfect cell's and the defect's at charges of +6, +5, +4, +3, +2, +1 and 0. The elements' energies are our DFT code's too, as the chemical potentials are. The structures, the spins, the orbitals that decide which states count and the relaxation that follows a capture are VASP's. So are r²SCAN's own gap and band edges above, and the energy by which the perfect crystal traps a carrier, which therefore compares only roughly with the energies here.", "At a charge of +3, with three unpaired electrons and 85% of the atoms' spin on one Mn, it has 4 N at 1.84 to 1.94 Å, where Li had 3 N at 1.94 to 2.07 Å, and lies 0.5 Å off the site, and one N atom has moved 0.8 Å towards the defect's site. At a charge of +2, with four unpaired electrons and 87% of the atoms' spin on one Mn, it has 4 N at 1.95 to 2.01 Å, where Li had 3 N at 1.94 to 2.07 Å, and lies 0.6 Å off the site, and one N atom has moved 0.7 Å towards the defect's site. At a charge of +1, with five unpaired electrons and 92% of the atoms' spin on one Mn, it has 4 N at 2.03 to 2.22 Å, where Li had 3 N at 1.94 to 2.07 Å, and lies 0.6 Å off the site. At a charge of 0, with four unpaired electrons and 85% of the atoms' spin on one Mn, it has 3 N at 1.96 Å, where Li had 3 N at 1.94 to 2.07 Å.", "Where a closed shell's last filled and first empty orbitals lay close in energy and were at least partly localised, our DFT code relaxed it in r²SCAN both without spin and as a triplet. For the charge of +4, where they lay 0.17 eV apart, the triplet was then relaxed in VASP too, and there it lies 0.59 eV lower than the closed shell, and so takes its place. The same test on that triplet gave a quintet, which puts a hole into the valence band, and so isn't counted as a state of the defect; its total energy is 0.43 eV higher than the triplet's. No state with opposed spins and no net moment was sought.", "At a charge of +2 the defect can capture an electron from the conduction-band bottom, which frees 2.29 eV. The atoms then move, by 2.3 amu^½ Å in mass-weighted distance, and give 0.66 eV to phonons, so the emission peaks at 1.62 eV. Of that relaxation, 0.22 eV is the correction for the cell's size, mostly for the ions' polarisation beyond it. The motion and its forces are only those within the cell. By the forces that set off that motion, the phonons' mean energy is 63 meV. That makes the band 0.48 eV wide at half its height in the cold, and 0.53 eV at 300 K. The classical barrier to capture and the Huang–Rhys factor are too sensitive to the small forces that were left on the initial structure to be given. Any error in HSE06's gap passes into these energies. Stiff modes rule the phonons' mean energy, so a Huang–Rhys factor made from it would be a lower bound. This isn't the light of a transition within Mn's own d or f shells, which wasn't calculated. In our tests in GaN, this method's emission peaks were 0.15 to 0.9 eV too low.", "At a charge of +4 at least one starting structure didn't settle, or rearranged the whole cell, and is left out. Where Mn has a partly filled d or f shell, its levels are less sure, since r²SCAN misplaces such a shell. At a charge of +5 a state with three unpaired electrons lay lowest in PBEsol, but had some of its charge in a band. So the one that was kept, with one unpaired electron, may be an excited state, and that charge more stable than it seems. No run was made at a negative charge, since the search stops where PBEsol shows no level of the defect's own for more electrons, so such a state isn't ruled out.", "This method gives each carrier all of its band edge's move from r²SCAN to HSE06, or none of it, though a carrier may really take a part. Carriers that several atoms near the defect share are given none, which may leave the calculated state too low at a charge of +6, +5, +4, +3 and +2. Carriers in a wide orbital are given all of it, which raises the calculated state by 0.5 eV at a charge of +5, and may be too much. So the energy at a charge of +6, +5 or +4 turns on that, and isn't settled.", "These numbers aren't settled, and are only for information. With the Fermi level at the valence-band top, the formation energy came out at −1.52 eV at a charge of +6, −2.14 eV at +5 and −3.01 eV at +4.", "N₂ is taken as no richer than at 1000 K and 1 bar, and all else is at 0 K. With the Fermi level less than 2.08 eV above the valence-band top its energy is below zero, so it would form until it had pushed the Fermi level back.", "The level (+3/+2) lies inside r²SCAN's own valence band, and would leave the gap if it moved with that edge to HSE06's. By this method, the last hole at a charge of +3 is bound hardly more deeply, if at all, than one that traps itself in the perfect crystal, which gains perhaps 0.25 eV with its self-interaction avoided. So it may belong or pass to the host, and that charge may not be stable. The charge +2 is stable by only 0.06 eV, which is within this method's error, so it may not be stable at all. Only the nearest neighbours are listed, so longer bonds may be left out. HSE06 often makes so wide a gap too narrow, by a few tenths of an eV or, in the widest, by over 2 eV, so levels may lie further from one edge or both than is given, and one just inside the true gap may be missed. The edges' error also passes into the formation energies of charged states, and of those with a shallow or localised carrier."]}, "run_times": {"this_property": ["Our DFT code, r²SCAN single point (16 atoms, 36 k-points): 10 s on 4 vCPUs (AMD EPYC).", "Our DFT code, HSE06 single point with band energies (16 atoms, 36 k-points, bands at 2 k-points): 1.7 min on 16 vCPUs (AMD EPYC).", "Our DFT code, r²SCAN single point with band energies (16 atoms, 80 k-points, bands at 4 k-points): 13 s on 4 vCPUs (AMD EPYC).", "Our DFT code, r²SCAN DFPT Γ-point phonons, permittivity and Born charges with their ground state (16 atoms, 60 k-points, further k-points of its own for the field's response): 42 s on 16 vCPUs (AMD EPYC).", "pydefect, finite-size charge corrections, 44 runs: 2 to 4 s each on 4 vCPUs, summing to 93 s.", "Our DFT code, r²SCAN relaxation of a supercell's atoms, to compare its spins, 4 runs (64 atoms, 1 k-point): from 81 s (3 steps) to 7.1 min (spin-polarised, 5 steps) on 4 vCPUs (Intel Xeon), summing to 15 min.", "Our DFT code, r²SCAN single point, 8 runs (64 atoms, 1 k-point): from 41 s to 2.6 min (both of those: spin-polarised, charged cell) on 4 vCPUs (Intel Xeon), summing to 11 min.", "Its runs, timed or not, include those on the perfect crystal, and any on an element, but not those behind its hull of competing phases."]}}